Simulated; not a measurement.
{"formula": "Hf2Ge", "space_group": "P-62m", "property": "relaxed structure and formation energy", "method": {"name": "r²SCAN", "program": "dft", "known_error": "On alloys and other crystals with few anions or none in our tests, it missed measured formation enthalpies by 0.05 eV per atom and volumes by 1.5% on average. Its competing phases and elements may have used any of our builds. Put on one zero, their energies agreed within 0.13 meV per atom in nine of ten, but about one magnetic run in fifty ended in another state."}, "notes": ["A learned potential took the relaxation's first steps, and DFT finished it. No distortion of lower symmetry was looked for, except any that an order of spins or orbitals brings, so the crystal may be unstable against one.", "The values with spin–orbit coupling rest on a further run, with no atom moved. All the others leave it out.", "The hull is built from a list of measured and predicted phases of these elements, in the same method. Most of those were relaxed by a learned potential and then loosely by DFT, which in a few left the potential's cell as it was.", "In our tests the cohesive energies of 22 transition metals missed by 0.4 eV per atom on average, and a compound carries its elements' errors in proportion.", "The states at the Fermi level are averaged over about 0.1 eV.", "A label such as Hf1 counts that element's sites, in the structure's order.", "The formation energy is relative to hcp Hf and diamond Ge."], "structure": {"cell": {"a": 7.338, "c": 3.747}, "sites": [["Hf", "3f", 0.4046, 0, 0], ["Hf", "3g", 0.7439, 0, 0.5], ["Ge", "1a", 0, 0, 0], ["Ge", "2d", "1/3", "2/3", 0.5]], "relaxed_in": "r²SCAN", "before_relaxation": {"source": "a calculated one from the Alexandria database", "space_group": "P-62m", "cell": {"a": 7.373, "c": 3.763}, "sites": [["Hf", "3f", 0.4039, 0, 0], ["Hf", "3g", 0.7432, 0, 0.5], ["Ge", "1a", 0, 0, 0], ["Ge", "2d", "1/3", "2/3", 0.5]]}}, "values": {"formation_energy_eV_per_atom": -0.673, "energy_above_hull_meV_per_atom": 45, "cohesive_energy_eV_per_atom": 6.21, "band_gap_eV": 0.0, "states_at_fermi_level_per_eV_per_atom": 0.34, "unenhanced_sommerfeld_coefficient_mJ_per_K2_per_mol_of_atoms": 0.8, "density_g_per_cm3": 12.25, "volume_Å3_per_atom": 19.42, "magnetic_order": "none", "formation_energy_with_spin_orbit_eV_per_atom": -0.674, "band_gap_with_spin_orbit_eV": 0.0, "states_at_fermi_level_with_spin_orbit_per_eV_per_atom": 0.35, "dimensions_of_bonding": 3, "is_polar": false, "nearest_neighbours_Å": {"Hf–Ge": 2.65}, "neighbours": {"Hf1": "5 Ge (4 at 2.91 and 1 at 2.97 Å) and 8 Hf (2 at 3.12, 4 at 3.21 and 2 at 3.75 Å)", "Hf2": "4 Ge (2 at 2.65 and 2 at 2.77 Å) and 10 Hf (8 at 3.12 to 3.25 and 2 at 3.75 Å)", "Ge1": "9 Hf (6 at 2.65 and 3 at 2.97 Å) [tricapped trigonal prism]", "Ge2": "9 Hf (3 at 2.77 and 6 at 2.91 Å)"}, "shortest_distances_of_other_pairs_Å": {"Ge–Ge": 3.75}, "lowest_mixture_of_other_formulas": [{"formula": "Hf5Ge3", "space_group": "P6_3/mcm", "share_of_atoms": 0.667, "formation_energy_eV_per_atom": -0.736, "structure_is_from": "the Materials Project"}, {"formula": "Hf3Ge", "space_group": "P4_2/n", "share_of_atoms": 0.333, "formation_energy_eV_per_atom": -0.519, "structure_is_from": "the Materials Project"}], "energy_above_that_mixture_meV_per_atom": -9}, "measured": ["Measured on Hf2Ge (I4/mcm): band gap 0 eV (metallic, no gap)."], "notes_on_the_results": {"notes": ["The crystal lies 45 meV per atom above another structure of this formula, one from the Materials Project in space group I4/mcm. That structure has a formation energy of −0.718 eV per atom and 19.2 Å³ per atom, and is listed with 6 atoms in its primitive cell. On its own mesh of k-points, that structure's gap is zero in r²SCAN.", "No lower state came from starting with parallel spins."]}, "run_times": {"relaxation_and_ground_state": ["The learned potential PET-MAD, first guess at the structure, which DFT may not use (9 atoms): 10 s on 4 vCPUs (Intel Xeon).", "r²SCAN single point, 5 runs (9 atoms): from 15 s (250 k-points, light settings) to 30 s (637 k-points) on 4 vCPUs (AMD EPYC), summing to 1.9 min.", "r²SCAN relaxation (9 atoms, 250 k-points, 5 steps): 31 s on 4 vCPUs (AMD EPYC).", "r²SCAN single point with band energies (9 atoms, 297 k-points, bands at 132 k-points): 17 s on 16 vCPUs (AMD EPYC).", "r²SCAN single point with density of states (9 atoms, 128 k-points, 1,024-point k-mesh for the density of states): 25 s on 4 vCPUs (AMD EPYC).", "r²SCAN+SOC single point with density of states (9 atoms, 128 k-points, 1,024-point k-mesh for the density of states): 35 s on 16 vCPUs (AMD EPYC).", "Together these used 26 vCPU-minutes."]}}